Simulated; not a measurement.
{"formula": "SrSi2B2O8", "space_group": "Pnma", "property": "surface energy and band edges", "of": {"face": "(0 0 1)", "termination": "2 Si, with 3 O at 0.13 Å beneath it as cut"}, "method": {"name": "r²SCAN on a slab, with HSE06 for the band edges that are marked so", "program": "dft", "known_error": "In our tests on ten faces, ionisation energies were on average 0.4 eV off in HSE06 and 0.8 in r²SCAN, and up to 1.1 and 1.7 too low (MgO), and seven faces' affinities 0.3 and 0.4 eV off on average, and up to 0.9 and 1.2; the surface energy is untested."}, "notes": ["The band edges are the crystal's own, and leave out the face's states in the gap.", "The cut breaks 6.2 Si–O (1.63 Å) and 6.2 Sr–O (2.59 Å) bonds per nm², for the two new faces together.", "The slab is bare and stoichiometric. A learned potential (PET-OMat) chose its cut and starting positions, from which r²SCAN relaxed it, with its middle held. A reconstruction may have been missed.", "The remaining notes are on the crystal's structure and ground state.", "The gap in r²SCAN is typically 20 to 30% too narrow, by our tests."], "caution": "Some of these results are doubtful; see the notes after them.", "values": {"surface_energy_J_per_m2": 0.91, "ionisation_energy_eV": 7.87, "electron_affinity_eV": 1.6, "ionisation_energy_hse06_eV": 8.74, "electron_affinity_hse06_eV": 1.29, "gap_at_face_eV": 5.56, "filled_surface_states_above_valence_top_eV": 0.71, "tensile_surface_stress_averaged_over_directions_N_per_m": 1.0, "outer_atoms_move_out_from_slab_middle_A": {"Si": -0.92}}, "structure": {"cell": {"a": 8.154, "b": 7.93, "c": 8.94}, "sites": [["Sr", "4c", 0.1127, 0.25, 0.0786], ["Si", "8d", 0.0611, 0.059, 0.6914], ["B", "8d", 0.235, 0.0819, 0.4158], ["O", "4c", 0.3048, 0.25, 0.4124], ["O", "4c", 0.4924, 0.25, 0.8268], ["O", "8d", 0.0895, 0.0726, 0.3213], ["O", "8d", 0.1344, 0.0359, 0.8594], ["O", "8d", 0.2007, 0.0176, 0.568]], "relaxed_in": "r²SCAN", "starting_structure": "a measured one from the Crystallography Open Database", "slab": {"atoms": 156, "thickness_A": 26.8, "surface_cell": {"a": 7.93, "b": 8.15, "gamma": 90.0}}}, "ground_state": {"method": "r²SCAN", "program": "dft", "energy_above_hull_meV_per_atom": 0, "magnetic_order": "none"}, "notes_on_the_results": {"notes": ["Relaxing moves O atoms by up to 1.7 Å, so the values are of a face that has rearranged, and may no longer end as it was cut.", "The gap is wider than any in our tests, so the band edges may be off by more than in those.", "The surface stress isn't converged with thickness: a thinner slab gives 0.7 N/m.", "Another cut of this face gives 0.91 J/m²."]}, "run_times": {"this_property": ["The learned potential PET-OMat, first guess at the structure, which DFT may not use (52 atoms): 15 s on 4 vCPUs (AMD EPYC).", "The learned potential PET-OMat, screening and relaxations of candidate slabs, 4 runs: from 4.2 min (at most 128 atoms, 1 face) to 17 min (at most 200 atoms, 6 faces) on 16 vCPUs, summing to 42 min.", "r²SCAN relaxation in a fixed cell, 2 runs (104 atoms, 6 k-points, cell with vacuum): 2.0 min (7 steps) and 2.4 min (9 steps) on 4 vCPUs.", "r²SCAN relaxation in a fixed cell, 6 runs (6 k-points, cell with vacuum): from 25 s (104 atoms, 6 steps) to 89 s (156 atoms, 8 steps) on 16 vCPUs (AMD EPYC), summing to 5.9 min.", "r²SCAN single point, 5 runs: from 14 s (52 atoms, 3×3×3 k-mesh) to 1.9 min (104 atoms, 9 k-points, cell with vacuum) on 4 vCPUs, summing to 5.5 min.", "r²SCAN single point, 10 runs (cell with vacuum): from 13 s (104 atoms, 2 k-points) to 56 s (156 atoms, 6 k-points) on 16 vCPUs (AMD EPYC), summing to 5.2 min.", "r²SCAN single point with band energies, 5 runs: from 8 s (52 atoms, 3×3×3 k-mesh, bands at 1 k-point) to 2.7 min (156 atoms, 9 k-points, bands at 16 k-points, cell with vacuum) on 16 vCPUs (AMD EPYC), summing to 9.5 min.", "HSE06 single point with band energies (52 atoms, 3×3×3 k-mesh, bands at 1 k-point): 47 s on 32 vCPUs (AMD EPYC).", "HSE06 single point, 4 runs (104 atoms, cell with vacuum): from 64 s to 1.8 min (both of those: 4 k-points) on 16 vCPUs (AMD EPYC), summing to 5.5 min.", "Together these used 19 vCPU-hours.", "These runs were for 4 cuts of its faces together."]}}